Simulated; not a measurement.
{"formula": "LiSr2Al(CN2)4", "space_group": "C2/c", "property": "dielectric response", "method": {"name": "r²SCAN perturbation theory, at 0 K", "program": "dft", "known_error": "In our tests against measurements, in r²SCAN, electronic permittivities of main-group and closed-shell compounds were typically 4% too high (65 crystals), and static ones under 20 were 4% off (85, mostly measured at room temperature)."}, "notes": ["The indices and the reflectance, at normal incidence, hold well below the gap and above the vibrations, and the polarisability is by Clausius and Mossotti's relation. A single permittivity is a mean over directions, and the single index and the reflectance follow from the mean electronic permittivity. The principal indices are listed lowest first, and the birefringence is their spread.", "Tensors have x along a and y in the plane of a and b, and a Born tensor is that of the atom at its site's listed position, with a row for each direction of the field. An element's sites are numbered in the structure's order.", "The listed frequencies are harmonic, at Γ and transverse, with each degenerate set given once. Stability away from Γ wasn't calculated.", "The remaining notes are on the crystal's structure and ground state.", "The gap in r²SCAN is typically 20 to 30% too narrow, by our tests."], "caution": "Some of these results are doubtful; see the notes after them.", "structure": {"cell": {"a": 7.242, "b": 19.869, "c": 7.246, "beta": 119.51}, "sites": [["Li", "4e", 0, 0.1315, 0.25], ["Sr", "4e", 0, 0.6262, 0.25], ["Sr", "4e", 0, 0.8745, 0.25], ["Al", "4e", 0, 0.3669, 0.25], ["C", "8f", 0.1253, 0.2511, 0.1241], ["C", "8f", 0.233, 0.4774, 0.4813], ["N", "8f", 0.1203, 0.3136, 0.1287], ["N", "8f", 0.134, 0.1907, 0.1157], ["N", "8f", 0.219, 0.4145, 0.4678], ["N", "8f", 0.2514, 0.4626, -0.0009]], "relaxed_in": "r²SCAN", "starting_structure": "a calculated one from the Materials Cloud three-dimensional crystals database, as copied in the data set Massive Atomic Diversity"}, "values": {"static_permittivity": 11.3, "electronic_permittivity": 3.06, "ionic_permittivity": 8.28, "refractive_index": 1.75, "principal_refractive_indices": [1.585, 1.592, 2.033], "birefringence": 0.448, "reflectance_below_the_gap": 0.074, "electronic_polarisability_Å3_per_formula_unit": 22.0, "static_permittivity_tensor": [[15.8, 0, -5.96], [0, 9.12, 0], [-5.96, 0, 9.13]], "electronic_permittivity_tensor": [[2.52, 0, 0.01], [0, 4.13, 0], [0.01, 0, 2.53]], "born_charges_e": [{"site": "Li", "mean": 1.15, "tensor": [[1.04, 0, 0.02], [0, 1.36, 0], [0.03, 0, 1.05]]}, {"site": "Sr1", "mean": 2.57, "tensor": [[2.24, 0, 0.12], [0, 2.99, 0], [0.09, 0, 2.48]]}, {"site": "Sr2", "mean": 2.65, "tensor": [[2.39, 0, 0.22], [0, 3.02, 0], [0.24, 0, 2.55]]}, {"site": "Al", "mean": 3.07, "tensor": [[2.64, 0, -0.07], [0, 3.98, 0], [-0.08, 0, 2.61]]}, {"site": "C1", "mean": 1.39, "tensor": [[0.07, -0.48, -0.08], [-0.27, 4.11, 0.15], [-0.08, 0.26, -0.02]]}, {"site": "C2", "mean": 1.45, "tensor": [[0.05, 0.27, 0], [0.23, 4.23, 0.37], [0.01, 0.56, 0.06]]}, {"site": "N1", "mean": -2.04, "tensor": [[-1.3, 0.43, 0.19], [0.32, -3.74, -0.18], [0.19, -0.23, -1.1]]}, {"site": "N2", "mean": -1.71, "tensor": [[-1.01, 0.32, 0.02], [0.28, -3.15, -0.16], [0.03, -0.17, -0.97]]}, {"site": "N3", "mean": -2.02, "tensor": [[-1.15, -0.22, -0.08], [-0.22, -3.67, -0.36], [-0.08, -0.45, -1.26]]}, {"site": "N4", "mean": -1.78, "tensor": [[-0.83, 0.15, -0.19], [0.15, -3.45, 0.23], [-0.2, 0.33, -1.05]]}], "infrared_active_frequencies_cm-1": [56, 64, 90, 95, 137, 143, 151, 159, 178, 182, 191, 201, 212, 243, 249, 250, 257, 261, 273, 292, 313, 332, 353, 366, 432, 489, 568, 571, 581, 620, 623, 640, 650, 703, 707, 711, 715, 1330, 1333, 1342, 1346, 2099, 2106, 2124, 2265], "permittivity_that_each_adds": [5.16, 0.02, 0.0, 0.0, 0.0, 0.06, 0.2, 0.02, 0.6, 0.0, 0.11, 0.07, 0.01, 0.0, 0.03, 0.26, 0.03, 0.39, 0.11, 0.01, 0.0, 0.0, 0.49, 0.04, 0.08, 0.01, 0.03, 0.03, 0.18, 0.02, 0.0, 0.01, 0.0, 0.06, 0.05, 0.0, 0.01, 0.02, 0.0, 0.0, 0.0, 0.0, 0.0, 0.18, 0.0], "other_optical_frequencies_cm-1": [12, 46, 57, 59, 84, 94, 106, 113, 137, 140, 159, 159, 178, 191, 202, 212, 236, 239, 257, 259, 264, 288, 297, 305, 321, 351, 381, 424, 492, 567, 571, 584, 624, 634, 635, 652, 709, 711, 722, 728, 1333, 1339, 1345, 1349, 2102, 2104, 2110, 2130], "highest_polar_longitudinal_frequency_cm-1": 2267}, "ground_state": {"method": "r²SCAN", "program": "dft", "energy_above_hull_meV_per_atom": 7, "magnetic_order": "none"}, "notes_on_the_results": {"notes": ["Of the 8.28 that the ions add to the mean permittivity, 5.16 comes from the vibration at 56 cm⁻¹ (kinetic energy 52% N, 27% Sr and 20% C). The polar vibrations' mean frequency, weighted by what each adds and taken over inverse squares, is 69 cm⁻¹.", "The lowest optical vibration's kinetic energy is 68% Sr and 26% N, and the highest one's 68% C and 32% N.", "The lowest frequency is too near zero to tell whether the crystal would distort, since for such a vibration a real one under 20 cm⁻¹ can't be told from an imaginary one.", "The structure's symmetry forbids piezoelectricity."]}, "run_times": {"this_property": ["r²SCAN DFPT Γ-point phonons, permittivity and Born charges with their ground state (32 atoms, 24 k-points, further k-points of its own for the field's response): 1.8 min on 16 vCPUs (Intel Xeon)."]}}